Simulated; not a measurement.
{"formula": "NaCuMnSe2S", "space_group": "Cmcm", "property": "relaxed structure and formation energy", "method": {"name": "r²SCAN", "program": "dft", "known_error": "On magnetic metals in our tests, it missed measured formation enthalpies by 0.08 eV per atom and volumes by 2% on average. Its competing phases and elements may have used any of our builds. Put on one zero, their energies agreed within 0.13 meV per atom in nine of ten, but about one magnetic run in fifty ended in another state."}, "notes": ["A learned potential took the relaxation's first steps, and DFT finished it. No distortion of lower symmetry was looked for, except any that an order of spins or orbitals brings, so the crystal may be unstable against one.", "The hull is built from a list of measured and predicted phases of these elements, in the same method. Most of those were relaxed by a learned potential and then loosely by DFT, which in a few left the potential's cell as it was.", "In our tests the cohesive energies of 22 transition metals missed by 0.4 eV per atom on average, and a compound carries its elements' errors in proportion.", "The states at the Fermi level are averaged over about 0.1 eV.", "Our list of phases has no other structure of this formula, so none was compared.", "Without a U, r²SCAN can turn an insulating sulfide or selenide with moments into a metal, as r²SCAN did GaV₄S₈ in our tests, though most such metals had no gap in HSE06 either.", "r²SCAN can give a metal moments that are too large, or that the real one lacks, and can choose the wrong order."], "structure": {"cell": {"a": 3.661, "b": 12.951, "c": 9.812}, "sites": [["Na", "4c", 0, 0.2633, 0.25], ["Cu", "4c", 0, 0.543, 0.25], ["Mn", "4a", 0, 0, 0], ["Se", "8f", 0, 0.3665, 0.5395], ["S", "4c", 0, 0.9404, 0.25]], "relaxed_in": "r²SCAN", "before_relaxation": {"source": "a calculated one from the Open Quantum Materials Database", "space_group": "Cmcm", "cell": {"a": 3.599, "b": 13.189, "c": 9.574}, "sites": [["Na", "4c", 0, 0.2565, 0.25], ["Cu", "4c", 0, 0.5394, 0.25], ["Mn", "4a", 0, 0, 0], ["Se", "8f", 0, 0.3678, 0.5359], ["S", "4c", 0, 0.9354, 0.25]]}}, "values": {"formation_energy_eV_per_atom": -0.741, "energy_above_hull_meV_per_atom": 50, "cohesive_energy_eV_per_atom": 3.44, "band_gap_eV": 0.0, "states_at_fermi_level_per_eV_per_atom": 0.31, "unenhanced_sommerfeld_coefficient_mJ_per_K2_per_mol_of_atoms": 0.73, "density_g_per_cm3": 4.73, "volume_Å3_per_atom": 19.38, "magnetic_order": "ferromagnetic", "kind_of_order_is_decided_in_this_method": true, "net_moment_μB_per_formula_unit": 3.12, "dimensions_of_bonding": 3, "is_polar": false, "nearest_neighbours_Å": {"Cu–S": 2.26, "Cu–Se": 2.37, "Mn–Se": 2.55, "Na–S": 2.93}, "neighbours": {"Na": "2 S at 2.93 Å and 6 Se (2 at 3.14 and 4 at 3.23 Å)", "Cu": "2 S at 2.26 Å and 2 Se at 2.37 Å [CuS₂Se₂ tetrahedron, angles 107 to 121°]", "Mn": "4 Se at 2.55 Å and 2 S at 2.57 Å [MnSe₄S₂ octahedron, angles 87 to 93°]", "Se": "1 Cu at 2.37 Å, 2 Mn at 2.55 Å and 3 Na (1 at 3.14 and 2 at 3.23 Å)", "S": "2 Cu at 2.26 Å (108° apart), 2 Mn at 2.57 Å and 2 Na at 2.93 Å"}, "shortest_distances_of_other_pairs_Å": {"Cu–Mn": 3.11, "Na–Cu": 3.39, "Na–Na": 3.66, "Cu–Cu": 3.66, "Mn–Mn": 3.66}, "lowest_mixture_of_other_formulas": [{"formula": "NaMnS2", "space_group": "Pmn2_1", "share_of_atoms": 0.333, "formation_energy_eV_per_atom": -1.146, "structure_is_by_analogy": true}, {"formula": "NaCu2Se2", "space_group": "P-3m1", "share_of_atoms": 0.312, "formation_energy_eV_per_atom": -0.565, "structure_is_from": "Alexandria"}, {"formula": "CuMn2Se4", "space_group": "Fd-3m", "share_of_atoms": 0.292, "formation_energy_eV_per_atom": -0.651, "structure_is_by_analogy": true}, {"formula": "NaSe2", "space_group": "I-42d", "share_of_atoms": 0.062, "formation_energy_eV_per_atom": -0.685, "structure_is_from": "the Materials Project"}], "energy_above_that_mixture_meV_per_atom": 50}, "notes_on_the_results": {"notes": ["Through its 6 Se and 2 S, Na shares faces with 2 Na, edges with 4 Na, 3 Cu and 6 Mn, and corners with 4 Cu and 4 Mn. Through its 2 Se and 2 S, Cu shares edges with 3 Na and 4 Mn, and corners with 4 Na and 2 Cu (Cu–S–Cu 108°). Through its 4 Se and 2 S, Mn shares edges with 6 Na, 4 Cu and 2 Mn, and corners with 4 Na and 2 Mn (Mn–S–Mn 145°).", "The formation energy is relative to bcc Na, fcc Cu, antiferromagnetic δ-Mn (lower in r²SCAN than its usual form), trigonal Se and orthorhombic S₈."]}, "run_times": {"relaxation_and_ground_state": ["The learned potential PET-OMat, first guess at the structure, which DFT may not use (12 atoms): 13 s on 4 vCPUs (Intel Xeon).", "r²SCAN single point, 2 runs (12 atoms, spin-polarised): 11 s (40 k-points) and 93 s (160 k-points, light settings) on 4 vCPUs (Intel Xeon).", "r²SCAN single point, 14 runs (spin-polarised): from 15 s (12 atoms, 180 k-points, light settings) to 89 s (48 atoms, 48 k-points, light settings) on 16 vCPUs (Intel Xeon), summing to 10 min.", "r²SCAN relaxation, 2 runs (spin-polarised): 20 s (24 atoms, 84 k-points, 5 steps) and 51 s (12 atoms, 160 k-points, 7 steps) on 16 vCPUs.", "r²SCAN single point with band energies (12 atoms, 432 k-points, bands at 168 k-points, spin-polarised): 65 s on 16 vCPUs (Intel Xeon).", "Together these used 3.4 vCPU-hours."]}}